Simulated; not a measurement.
{"formula": "La2O2(SO4)", "space_group": "C2/c", "property": "sound speeds, the Debye temperature, and rough estimates of the thermal conductivity", "method": {"name": "Christoffel's equation for sound, starting from the crystal as relaxed in PBEsol", "program": "dft", "run_in": "PBEsol", "by_quantity": ["Debye temperature, longitudinal speed of sound, transverse speed of sound: PBEsol, from the elastic constants"], "in_general": "The elastic constants, from strained cells in the ground state's own method, give the speeds and the Debye temperature. Cahill's model gives the conductivity of a glass, and Slack's formula a rough one for the crystal, with no scattering calculated and the anharmonicity guessed from Poisson's ratio. In our test on 51 measured crystals, with r²SCAN's elastic constants, Slack's was typically off by a factor of 2.6, either way. The ground state's own program gives the stresses. Our own scripts fit the elastic constants to them, and apply the published formulas."}, "values": {"longitudinal_sound_speed_of_a_polycrystal_in_km/s": 5.47, "shear_sound_speed_of_a_polycrystal_in_km/s": 2.72, "Debye_mean_of_the_sound_speeds_in_km/s": 3.03, "highest_sound_speed_in_any_direction_in_km/s": 5.74, "lowest_sound_speed_in_any_direction_in_km/s": 2.32, "acoustic_impedance_of_a_polycrystal_in_MRayl": 30.4, "Debye_temperature_from_the_elastic_constants_in_K": 380, "least_lattice_thermal_conductivity_at_300_K_by_Cahill's_model_in_W/(m_K)": 0.94, "lattice_thermal_conductivity_at_300_K_by_Slack's_formula_in_W/(m_K)": 2.1}, "structure": {"cell": {"a": 14.319, "b": 4.257, "c": 8.323, "beta": 107.01}, "sites": [["La", "8f", 0.1674, 0.0058, 0.0837], ["S", "4e", 0, 0.4428, 0.25], ["O", "8f", 0.001, 0.2369, 0.396], ["O", "8f", 0.0899, 0.3629, 0.7936], ["O", "8f", 0.2473, 0.4871, 0.6236]], "relaxed_in": "PBEsol", "starting_structure": "a calculated one from the Materials Project"}, "notes_on_the_results": {"notes": ["Sound, from the elastic constants by the DFT code's PBEsol: in a polycrystal 5.47 km/s lengthwise and 2.72 in shear, from a bulk modulus of 112 GPa, a shear modulus of 41.0 GPa and a density of 5.56 g/cm³. Its acoustic impedance is 30.4 MRayl.", "The three waves' speeds in km/s are 5.38, 2.72 and 2.37 along a; 5.48, 3.35 and 2.32 along b; 5.44, 3.34 and 2.88 along c. Over all directions they range from 2.32 to 5.74.", "Debye temperature: 380 K, from a mean speed of 3.03 km/s, which is over the single crystal's directions and weights the slowest waves most.", "Cahill's model gives 0.94 W/(m K) at 300 K for the conductivity that its lattice would have as a glass, which is roughly the least that it could have.", "Slack's formula gives 2.1 W/(m K) at 300 K, for 18 atoms in the primitive cell and a Grüneisen parameter of 2.02, which is only guessed from Poisson's ratio, 0.34. No scattering of phonons was calculated."]}, "run_times": {"this_calculation": ["PBEsol relaxation in a fixed cell for the elastic constants, 9 runs (18 atoms, 80 k-points): from 6 s (3 steps) to 18 s (6 steps) on 16 vCPUs (AMD EPYC), summing to 1.8 min."]}}